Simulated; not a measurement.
{"formula": "Ta4W3Ir", "space_group": "Pmmm", "property": "plasma frequency and Fermi velocity", "method": {"name": "r²SCAN", "program": "The DFT code and BoltzTraP2 26.3.1", "known_error": "In our tests on 28 metals, its plasma frequencies missed the measured ones by 13% in the median and were mostly too high, most of all in the magnets Fe and FeSn, at 1.7 and 2.6 times the measured."}, "notes": ["BoltzTraP2 interpolated the bands from 1690 irreducible k-points. The sums over the Fermi surface are at 300 K, without spin–orbit coupling. The plasma frequency is Drude's, unscreened. All electrons are taken to have one mean free path λ, which isn't calculated. Correlations that make electrons heavier are left out."], "structure": {"cell": {"a": 3.239, "b": 4.54, "c": 9.04}, "sites": [["Ta", "1a", 0, 0, 0], ["Ta", "1c", 0, 0, 0.5], ["Ta", "2r", 0, 0.5, 0.25], ["W", "1f", 0.5, 0.5, 0], ["W", "2s", 0.5, 0, 0.2543], ["Ir", "1h", 0.5, 0.5, 0.5]], "relaxed_in": "r²SCAN", "starting_structure": "a calculated one from the Alexandria database"}, "values": {"plasma_frequency_eV": 5.14, "rms_fermi_velocity_1e5_m_per_s": 5.63, "resistivity_times_mean_free_path_1e-16_ohm_m2": 11.5, "lowest_plasma_frequency_eV": 4.84, "highest_plasma_frequency_eV": 5.48, "resistivity_times_mean_free_path_along_best_axis_1e-16_ohm_m2": 9.9, "resistivity_times_mean_free_path_along_worst_axis_1e-16_ohm_m2": 12.5}, "ground_state": {"method": "r²SCAN", "program": "dft", "energy_above_hull_meV_per_atom": 49, "magnetic_order": "none"}, "notes_on_the_results": {"notes": ["The plasma frequency is 5.48 eV along a, 5.09 along c and 4.84 along b, with a root mean square of 5.14. On their own k-mesh, these sums have 0.53 states per eV and atom at the Fermi level.", "The resistivity times λ is 9.90 × 10⁻¹⁶ Ω m² along a, 12.5 along c and 12.5 along b, with a harmonic mean of 11.5."]}, "run_times": {"this_property": ["r²SCAN single point with band energies (8 atoms, 324 k-points, bands at 112 k-points): 17 s on 4 vCPUs (AMD EPYC).", "r²SCAN single point with band energies, 7 runs (8 atoms, 324 k-points): from 11 s (bands at 249 k-points) to 13 s (bands at 845 k-points) on 16 vCPUs (AMD EPYC), summing to 82 s.", "BoltzTraP2, band interpolation and Boltzmann transport, 4 runs (8 atoms, 7 bands): from 5 s (249 irreducible k-points) to 16 s (1,690 irreducible k-points) on 4 vCPUs (AMD EPYC), summing to 37 s.", "Together these used 25 vCPU-minutes."]}}